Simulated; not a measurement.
{"formula": "LaScIr2Al", "space_group": "I-4m2", "property": "orbital make-up of the electronic states", "method": {"name": "r²SCAN, with Löwdin's projections of the states", "program": "our DFT code", "known_error": "In our tests on 61 crystals, our DFT code and VASP agreed within 0.05 eV on a centre and 1 point on a share nine times in ten, but another choice of orbitals often changes a share by 10 to 60% of itself, and typically moves a centre by 0.1 eV, or by 0.3 for an early metal's d and 0.7 for a metal's p."}, "notes": ["Our DFT code projects the states on free atoms' orbitals, made orthogonal by Löwdin's method, and our own script averages over energy, so counts and shares are approximate.", "A shell's centre is the mean energy of the middle 80% of its filled states, over all its element's atoms, and its marks are the means around their 10% and 90% points. Its count includes its share of the bonds, so a formally empty shell has one too.", "Energies are from the Fermi level, and states are counted down to −12 eV, or −17 for La 5d, Sc 3d and Al 3p. A shell may have gaps between its marks, so its centre is a mean and needn't be a level. Weight in a distant band can pull a mark far out, and the centre too.", "Densities of states are of both spins, and are converged to about 5%, except beside narrow peaks and in dips. Those at the Fermi level are averaged over about 0.1 eV, so beside a steep edge they take in its tail.", "The rest of the states lies in shells that aren't named, such as most elements' outer s, or in no orbital, as between the atoms. Most metals' empty p shells aren't projected on, so their neighbours' counts and shares take in part of that weight.", "The d shells of La and Sc are wide enough to take in part of the neighbours' states, so their weight in the filled states and at the Fermi level can be too high.", "The f shell of La is empty in the free atom, so its count is mixed in from other states, and its weight in the filled states and at the Fermi level depends much on the projection.", "These states are calculated without spin–orbit coupling, which would split Ir 5d."], "structure": {"cell": {"a": 4.162, "c": 11.729}, "sites": [["La", "2a", 0, 0, 0], ["Sc", "2c", 0, 0.5, 0.25], ["Ir", "4e", 0, 0, 0.3864], ["Al", "2d", 0, 0.5, 0.75]], "relaxed_in": "r²SCAN", "starting_structure": "a calculated one from the Alexandria database"}, "values": {"filled_shells": {"La 5d": {"electrons_per_atom": 2.0, "centre_eV": -2.86, "lower_mark_eV": -5.2, "upper_mark_eV": -0.4}, "La 4f": {"electrons_per_atom": 0.2, "centre_eV": -2.23, "lower_mark_eV": -3.8, "upper_mark_eV": -0.3}, "Sc 3d": {"electrons_per_atom": 1.8, "centre_eV": -2.51, "lower_mark_eV": -4.7, "upper_mark_eV": -0.4}, "Ir 5d": {"electrons_per_atom": 8.1, "centre_eV": -2.78, "lower_mark_eV": -4.0, "upper_mark_eV": -1.5}, "Al 3p": {"electrons_per_atom": 2.1, "centre_eV": -3.21, "lower_mark_eV": -5.1, "upper_mark_eV": -0.8}}, "states_at_the_fermi_level_per_eV_per_atom": 0.61, "mean_states_per_eV_per_atom_in_ranges_from_the_fermi_level": {"−1.5 to 0 eV": 0.42, "−0.3 to 0 eV": 0.59, "0 to 0.3 eV": 0.57, "0 to 1.5 eV": 0.74}, "shares_at_the_fermi_level_percent": {"Ir 5d": 23, "La 5d": 21, "Sc 3d": 18, "Al 3p": 14, "La 4f": 3, "the rest": 21}, "states_at_the_fermi_level_per_eV_per_atom_of_its_element": {"La 5d": 0.63, "La 4f": 0.088, "Sc 3d": 0.55, "Ir 5d": 0.35, "Al 3p": 0.43}}, "ground_state": {"method": "r²SCAN", "program": "our DFT code", "energy_above_hull_meV_per_atom": 44, "magnetic_order": "none"}, "notes_on_the_results": {"notes": ["Within 1.5 eV of the Fermi level the density of states, per eV and atom and averaged over about 0.1 eV, is highest (0.99) at +0.65 eV. It stays above half of that from −0.28 to +1.43 eV. Within 1.5 eV of the Fermi level it is lowest (0.26) at −1.40 eV."]}, "run_times": {"this_property": ["Our DFT code, r²SCAN single point with density of states (5 atoms, 9×9×9 k-mesh, 17×17×17 k-mesh for the density of states): 58 s on 4 vCPUs (AMD EPYC)."]}}